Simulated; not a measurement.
{"formula": "CaAuAs", "space_group": "P6_3/mmc", "property": "surface energy and work function", "of": {"face": "(0 0 0 1)", "termination": "half a plane of Ca, with AuAs at 1.99 Å beneath it as cut"}, "method": {"name": "r²SCAN on a slab", "program": "dft", "known_error": "In our r²SCAN tests, work functions were 0.2 eV too low on average and up to 0.7 (37 faces of 16 crystals), and five elements' mean surface energies within 21% of measurement; compounds' are untested."}, "notes": ["The surface stress is rough: in our test on one face of a metal, it went from 0.8 to 1.9 N/m with the mesh and the thickness.", "The cut leaves half of one plane on each side, and a face that ends in a whole plane can have very different values.", "The cut breaks 17.8 Ca–As (3.23 Å) and 17.8 Ca–Au (3.23 Å) bonds per nm², for the two new faces together.", "The slab is bare and stoichiometric. A learned potential (PET-OMat) chose its cut and starting positions, from which r²SCAN relaxed it. A reconstruction may have been missed, and no other thickness was tried.", "The values leave out spin–orbit coupling."], "structure": {"cell": {"a": 4.411, "c": 7.966}, "sites": [["Ca", "2a", 0, 0, 0], ["Au", "2c", "1/3", "2/3", 0.25], ["As", "2d", "1/3", "2/3", 0.75]], "relaxed_in": "r²SCAN", "starting_structure": "a calculated one from the Materials Project", "slab": {"atoms": 24, "thickness_A": 15.9, "surface_cell": {"a": 4.41, "b": 7.64, "gamma": 90.0}}}, "values": {"surface_energy_J_per_m2": 0.9, "work_function_eV": 1.59, "tensile_surface_stress_averaged_over_directions_N_per_m": -0.4, "outer_atoms_move_out_from_slab_middle_A": {"Ca": -0.49}}, "ground_state": {"method": "r²SCAN", "program": "dft", "energy_above_hull_meV_per_atom": 0, "magnetic_order": "none"}, "run_times": {"this_property": ["The learned potential PET-OMat, first guess at the structure, which DFT may not use (6 atoms): 7 s on 4 vCPUs (Intel Xeon).", "The learned potential PET-OMat, screening and relaxations of candidate slabs, 3 runs (at most 112 atoms): from 33 s (1 face) to 7.3 min (13 faces) on 16 vCPUs (AMD EPYC), summing to 8.7 min.", "r²SCAN relaxation in a fixed cell, 3 runs (cell with vacuum, 6 steps): from 65 s (24 atoms, 45 k-points) to 2.7 min (60 atoms, 20 k-points) on 16 vCPUs (AMD EPYC), summing to 5.0 min.", "r²SCAN single point, 5 runs: from 26 s (12 atoms, 936 k-points) to 2.3 min (60 atoms, 42 k-points, cell with vacuum) on 16 vCPUs (AMD EPYC), summing to 5.0 min.", "r²SCAN single point (6 atoms, 1,560 k-points): 69 s on 4 vCPUs (AMD EPYC).", "Together these used 5.1 vCPU-hours.", "These runs were for 3 cuts of its faces together."]}}